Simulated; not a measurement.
{"formula": "Mo2SeS3", "space_group": "P3m1", "property": "a calculation that gave no result", "of": {"calculation": "a switching path"}, "method": {"name": "a switching path, for the crystal as relaxed in r²SCAN+rVV10", "program": "The DFT code for the ground state"}, "caution": "The crystal's structure or ground state is in some doubt; see the notes after the results.", "structure": {"cell": {"a": 3.205, "c": 12.595}, "sites": [["Mo", "1a", 0, 0, 0], ["Mo", "1b", "1/3", "2/3", 0.4899], ["Se", "1a", 0, 0, 0.6252], ["S", "1a", 0, 0, 0.3682], ["S", "1b", "1/3", "2/3", 0.1228], ["S", "1b", "1/3", "2/3", 0.8773]], "relaxed_in": "r²SCAN+rVV10", "starting_structure": "a calculated one from the Materials Project"}, "ground_state": {"method": "r²SCAN+rVV10", "program": "dft", "energy_above_hull_meV_per_atom": 7, "magnetic_order": "none"}, "notes_on_the_results": {"notes": ["The polarisation would be the change from a reference, a non-polar structure halfway to the reversed crystal, and each one that DFT was given couldn't be relaxed, or changed too far as it relaxed. The search found only far references, which take a large shear, or a shift of over 1.2 Å for some atom or 0.56 Å as a root mean square. A real crystal may well not switch by so long a route.", "The remaining notes are on the crystal's structure and ground state.", "An estimate puts this formula's other structure higher. It rests on a stored DFT result in the DFT code's r²SCAN, shifted by a fit to the scale of the DFT code's r²SCAN+rVV10. Only the shift depends on a structure that a learned potential relaxed.", "At its size, the gap in r²SCAN+rVV10 is typically 20 to 40% too narrow, by our tests, and can be under half the real one."]}, "run_times": {"this_calculation": ["The learned potential PET-OMat, screening of polarisation-switching paths (6 atoms, 2 paths): 18 s on 4 vCPUs (AMD EPYC).", "r²SCAN+rVV10 relaxation, 7 runs (6 atoms): from 12 s (360 k-points, 7 steps) to 30 s (832 k-points, 8 steps) on 16 vCPUs (AMD EPYC), summing to 2.8 min.", "Together these used 45 vCPU-minutes."]}}